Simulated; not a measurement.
{"formula": "Mg3Au7", "space_group": "C2/m", "property": "optical response and colour of a metal", "method": {"name": "r²SCAN", "program": "dft", "known_error": "In our tests on 21 metals, its reflectance near 633 nm missed the measured one by 4 percentage points in the median, but by 19 to 28 in copper, TiN and AuAl₂, and in an earlier test by 38 in VN."}, "notes": ["The spectrum is that of independent particles, without local fields or spin–orbit coupling. The free electrons' damping isn't calculated, but taken as 0.1 eV. The transitions between bands are smeared by 0.1 eV, and their lifetimes, which would smooth peaks and dips, are left out.", "A reflectance is a flat surface's at normal incidence, and the colour is that of its mirror reflection in daylight. They and ε are means over polarisations. The film is free-standing and has that mean ε, and the sunlight is AM1.5G. The sphere is far smaller than the wavelength, and a value for a range is a mean over photon energy.", "r²SCAN puts the filled d bands of Au too high, so any transitions from them begin too low, in a true metal by some tenths of an eV.", "The lowest plasmon is taken as the first energy at which ε₁ rises through zero with an ε₂ under 2, or under 5 if that zero is sharp."], "values": {"unscreened_plasma_energy_of_free_electrons_eV": 7.01, "least_unscreened_plasma_energy_over_polarisations_eV": 6.38, "polarisation_of_plasmon_and_onset": "in the direction in which the crystal conducts best", "lowest_plasmon_eV": null, "interband_onset_eV": null, "reflectance_percent": {"450 nm": 66, "550 nm": 73, "633 nm": 78, "650 nm": 78}, "permittivity_at_633_nm": {"ε1": -16, "ε2": 11}, "interband_ε2": {"0.5 eV": 126, "0.75 eV": 60, "1 eV": 31, "1.25 eV": 17, "1.5 eV": 12, "2 eV": 9.9, "3 eV": 6.1, "5 eV": 4.3}, "plasmonic_quality_−ε1/ε2_at_633_nm": 1.5, "colour_CIELAB": {"L*": 89, "a*": 1, "b*": 6, "C*": 6}, "sunlight_absorbed_by_an_opaque_piece_percent": 20, "daylight_through_a_10_nm_film_percent": 33, "width_of_hyperbolic_range_eV": 0.0, "absorption_of_a_small_sphere_in_water_um2_per_um3": {"400 to 700 nm": 23, "700 to 1350 nm": 2.0}, "mean_interband_ε2_from_800_to_2500_nm": 42}, "structure": {"cell": {"a": 14.84, "b": 4.189, "c": 5.753, "beta": 104.09}, "sites": [["Mg", "2a", 0, 0, 0], ["Mg", "4i", 0.1964, 0, 0.6237], ["Au", "2c", 0, 0, 0.5], ["Au", "4i", 0.2001, 0, 0.1263], ["Au", "4i", 0.3963, 0, 0.6866], ["Au", "4i", 0.4, 0, 0.1906]], "relaxed_in": "r²SCAN", "starting_structure": "a calculated one from the Alexandria database"}, "ground_state": {"method": "r²SCAN", "program": "dft", "energy_above_hull_meV_per_atom": 13, "magnetic_order": "none"}, "notes_on_the_results": {"notes": ["The free electrons' plasma energy is 7.01 eV (7.3 along b, 7.3 at 25° from c and 6.4 at 40° from a). The plasmon is given for light polarised in the direction in which the crystal conducts best. That polarisation's ε₁ first rises through zero at 7.53 eV, but with an ε₂ of 2.8 that is too damped to count as a plasmon. With such a loss a zero counts only if its width is under a fifth of its energy, and this one's width is more than that energy. That polarisation has no plasmon up to 21 eV.", "For light polarised in the direction in which the crystal conducts best, the ε₂ of the transitions between bands is already over 1 at 0.3 eV, the lowest energy that is looked at, so no onset is given.", "At 633 nm, depending on the polarisation, the reflectance runs from 76 to 79%, a contrast of 3 points.", "The absorption of a small sphere of it in water has no strong, clear peak between 0.5 and 5 eV, but rises to 94 μm² per μm³ by 5 eV. The sphere's plasmon needs ε₁ near −3.5 and a small ε₂.", "From 7.48 eV to 7.69 eV, ε₁ is negative for one polarisation and positive for another. But to count as hyperbolic it has to be larger in size than ε₂ in both, and no such range is 0.05 eV wide. Within that stretch it comes nearest at 7.56 eV, where ε is −0.04 + 2.8i nearly perpendicular to the ab plane and 0.04 + 2.7i at 5° from a."]}, "run_times": {"this_property": ["r²SCAN single point with independent-particle optics (10 atoms, 405 k-points, 135 bands, k·p interpolation between the k-points): 44 s on 16 vCPUs (AMD EPYC)."]}}